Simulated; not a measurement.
{"formula": "CrCoZn2", "space_group": "P4mm", "property": "relaxed structure and formation energy", "method": {"name": "r²SCAN", "program": "dft", "known_error": "On magnetic metals in our tests, it missed measured formation enthalpies by 0.08 eV per atom and volumes by 2% on average. Its competing phases and elements may have used any of our builds. Put on one zero, their energies agreed within 0.13 meV per atom in nine of ten, but about one magnetic run in fifty ended in another state."}, "notes": ["A learned potential took the relaxation's first steps, and DFT finished it. No distortion of lower symmetry was looked for, except any that an order of spins or orbitals brings, so the crystal may be unstable against one.", "The hull is built from a list of measured and predicted phases of these elements, in the same method. Most of those were relaxed by a learned potential and then loosely by DFT, which in a few left the potential's cell as it was.", "In our tests the cohesive energies of 22 transition metals missed by 0.4 eV per atom on average, and a compound carries its elements' errors in proportion.", "The states at the Fermi level are averaged over about 0.1 eV.", "A label such as Zn1 counts that element's sites, in the structure's order.", "Our list of phases has no other structure of this formula, so none was compared.", "r²SCAN puts the magnetic metals Cr, Fe and Co too low in energy beside many of their compounds, so one that has been made can seem unstable, most of all where that element is among its competing phases. In our tests, the formation energies of CoSb, Co₂P, Zr₂Co, HfCo₂, FeGe, FeSi and Cr₃Si lay about 0.1 to 0.2 eV per atom above measured ones, but those of Pt's alloys with Cr or Fe (CrPt₃, FePt, FePt₃ and Fe₃Pt) lay about as far below.", "r²SCAN can give a metal moments that are too large, or that the real one lacks, and can choose the wrong order."], "caution": "Some of these results are doubtful; see the notes after them.", "structure": {"cell": {"a": 2.756, "c": 6.754}, "sites": [["Cr", "1a", 0, 0, 0], ["Co", "1b", 0.5, 0.5, 0.23], ["Zn", "1a", 0, 0, 0.4592], ["Zn", "1b", 0.5, 0.5, 0.7283]], "relaxed_in": "r²SCAN", "before_relaxation": {"source": "a calculated one from the Alexandria database", "space_group": "P4mm", "cell": {"a": 2.636, "c": 7.226}, "sites": [["Cr", "1a", 0, 0, 0], ["Co", "1b", 0.5, 0.5, 0.2068], ["Zn", "1a", 0, 0, 0.4505], ["Zn", "1b", 0.5, 0.5, 0.7373]]}}, "values": {"formation_energy_eV_per_atom": 0.061, "energy_above_hull_meV_per_atom": 146, "cohesive_energy_eV_per_atom": 2.73, "band_gap_eV": 0.0, "states_at_fermi_level_per_eV_per_atom": 0.43, "unenhanced_sommerfeld_coefficient_mJ_per_K2_per_mol_of_atoms": 1.01, "density_g_per_cm3": 7.82, "volume_Å3_per_atom": 12.82, "magnetic_order": "antiferromagnetic", "kind_of_order_is_decided_in_this_method": true, "net_moment_μB_per_formula_unit": 0.0, "dimensions_of_bonding": 3, "is_polar": true, "nearest_neighbours_Å": {"Co–Zn": 2.49, "Cr–Co": 2.49, "Zn–Zn": 2.66}, "neighbours": {"Cr": "4 Co at 2.49 Å, 4 Zn at 2.68 Å and 4 Cr at 2.76 Å", "Co": "4 Zn at 2.49 Å, 4 Cr at 2.49 Å and 4 Co at 2.76 Å [distorted cuboctahedron]", "Zn1": "4 Co at 2.49 Å and 8 Zn (4 at 2.66 and 4 at 2.76 Å)", "Zn2": "8 Zn (4 at 2.66 and 4 at 2.76 Å) and 4 Cr at 2.68 Å [cuboctahedron]"}, "lowest_mixture_of_other_formulas": [{"formula": "CrZn2", "space_group": "P6_3/mmc", "share_of_atoms": 0.75, "formation_energy_eV_per_atom": -0.114, "structure_is_by_analogy": true}, {"formula": "Co", "share_of_atoms": 0.25}], "energy_above_that_mixture_meV_per_atom": 146}, "notes_on_the_results": {"notes": ["The formation energy is relative to antiferromagnetic bcc Cr, ferromagnetic fcc Co (lower in r²SCAN than its usual form) and hcp Zn.", "In its magnetic order, a distortion strains the crystal by up to 0.2%, which is averaged out in the structure that is given."]}, "run_times": {"relaxation_and_ground_state": ["The learned potential PET-OMat, first guess at the structure, which DFT may not use (4 atoms): 10 s on 4 vCPUs (AMD EPYC).", "r²SCAN single point (4 atoms, 196 k-points, spin-polarised): 80 s on 4 vCPUs (Intel Xeon).", "r²SCAN relaxation (4 atoms, 726 k-points, spin-polarised, 7 steps): 15 s on 4 vCPUs (AMD EPYC).", "r²SCAN relaxation, 6 runs (spin-polarised): from 11 s (8 atoms, 400 k-points, 6 steps) to 47 s (4 atoms, 4,056 k-points, 7 steps) on 16 vCPUs, summing to 2.1 min.", "r²SCAN single point, 19 runs (light settings): from 7 s (8 atoms, 392 k-points, spin-polarised) to 35 s (8 atoms, 432 k-points, spin-polarised) on 4 vCPUs, summing to 4.8 min.", "r²SCAN single point, 10 runs (spin-polarised): from 6 s (8 atoms, 486 k-points, light settings) to 31 s (16 atoms, 256 k-points, light settings) on 16 vCPUs, summing to 2.5 min.", "r²SCAN single point with band energies (8 atoms, 2,352 k-points, bands at 327 k-points, spin-polarised): 35 s on 16 vCPUs (AMD EPYC).", "Together these used 1.8 vCPU-hours."]}}